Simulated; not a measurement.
{"formula": "GdBiCu2O2S2", "space_group": "P4mm", "property": "Bader charges", "method": {"name": "r²SCAN, with Bader's analysis of the density", "program": "our DFT code", "known_error": "In our tests on over 100 crystals, our DFT code's and VASP's mean charges of an element differed by 0.01 e in the median, and by about 0.3 e at most, in perchlorates, where our DFT code's match a calculation with all the electrons."}, "notes": ["Sites are numbered by element in the order of the structure's list, and are given only where an element's atoms differ by 0.05 e or more.", "A Bader charge is not an oxidation state: in a salt it's usually smaller, and in an alloy it also counts how the atoms share the space.", "Our own script averages the atoms' charges, and gives any maximum of the density on a bond between two like atoms of a non-metal or metalloid to those atoms.", "The values leave out spin–orbit coupling.", "The remaining notes are on the crystal's structure and ground state.", "r²SCAN binds monovalent Cu in oxides too weakly against divalent Cu and the metal, by about 0.1 eV for each Cu atom in our test against measurement. So it makes Cu₂O unstable against CuO and Cu, though the real one is stable.", "With spin–orbit coupling a gap in r²SCAN is usually too narrow, so it needn't be nearer the real one than the gap without.", "r²SCAN can choose the wrong magnetic order, or give one to a crystal that really has none."], "values": {"mean_charges_e": {"Gd": 2.07, "Bi": 1.85, "Cu": 0.44, "O": -1.3, "S": -1.11}, "charges_of_unlike_sites_e": {"S1": -1.04, "S2": -1.18}, "mean_basin_volumes_Å3": {"Gd": 15.0, "Bi": 18.4, "Cu": 12.2, "O": 12.1, "S": 21.9}}, "structure": {"cell": {"a": 3.844, "c": 8.521}, "sites": [["Gd", "1a", 0, 0, 0], ["Bi", "1b", 0.5, 0.5, 0.2894], ["Cu", "2c", 0.5, 0, 0.6583], ["O", "2c", 0.5, 0, 0.1475], ["S", "1a", 0, 0, 0.4978], ["S", "1b", 0.5, 0.5, 0.8322]], "relaxed_in": "r²SCAN", "starting_structure": "a calculated one from the Open Quantum Materials Database"}, "ground_state": {"method": "r²SCAN", "program": "our DFT code", "energy_above_hull_meV_per_atom": 4, "magnetic_order": "antiferromagnetic"}, "notes_on_the_results": {"notes": ["The remaining notes are on the crystal's structure and ground state.", "At its size, the gap in r²SCAN is typically 20 to 40% too narrow, by our tests, and can be under half the real one."]}, "run_times": {"this_property": ["Our DFT code, r²SCAN single point with Bader charges (16 atoms, 150 k-points, spin-polarised): 3.2 min on 4 vCPUs (Intel Xeon)."]}}